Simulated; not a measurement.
{"formula": "AgPd2AuO4", "space_group": "P2/m", "property": "optical response and colour of a metal", "method": {"name": "r²SCAN", "program": "dft", "known_error": "In our tests on 21 metals, its reflectance near 633 nm missed the measured one by 4 percentage points in the median, but by 19 to 28 in copper, TiN and AuAl₂, and in an earlier test by 38 in VN."}, "notes": ["The spectrum is that of independent particles, without local fields or spin–orbit coupling. The free electrons' damping isn't calculated, but taken as 0.1 eV. The transitions between bands are smeared by 0.1 eV, and their lifetimes, which would smooth peaks and dips, are left out.", "A reflectance is a flat surface's at normal incidence, and the colour is that of its mirror reflection in daylight. They and ε are means over polarisations. The film is free-standing and has that mean ε, and the sunlight is AM1.5G. The sphere is far smaller than the wavelength, and a value for a range is a mean over photon energy.", "The remaining notes are on the crystal's structure and ground state.", "r²SCAN puts Cu's and Ag's filled d levels too high, so such a compound's gap is typically 0.8 to 1.5 eV too narrow, and can close."], "caution": "Some of these results are doubtful; see the notes after them.", "structure": {"cell": {"a": 6.331, "b": 3.031, "c": 6.332, "beta": 119.63}, "sites": [["Ag", "1a", 0, 0, 0], ["Pd", "1f", 0, 0.5, 0.5], ["Pd", "1g", 0.5, 0, 0.5], ["Au", "1d", 0.5, 0, 0], ["O", "2m", 0.1467, 0, 0.7406], ["O", "2n", 0.2574, 0.5, 0.3986]], "relaxed_in": "r²SCAN", "starting_structure": "a calculated one, made by putting other elements into a structure from the Materials Project or the Crystallography Open Database and relaxing it with the learned potential PET-OMat"}, "values": {"unscreened_plasma_energy_of_free_electrons_eV": null, "polarisation_of_plasmon_and_onset": "none, as they are those of the mean ε", "lowest_plasmon_eV": null, "interband_onset_eV": 0.44, "reflectance_percent": {"450 nm": 31, "550 nm": 38, "633 nm": 45, "650 nm": 45}, "permittivity_at_633_nm": {"ε1": 4.2, "ε2": 15}, "interband_ε2": {"0.5 eV": 3.2, "0.75 eV": 12, "1 eV": 8.7, "1.25 eV": 7.9, "1.5 eV": 12, "2 eV": 14, "3 eV": 7.8, "5 eV": 6.7}, "colour_CIELAB": {"L*": 68, "a*": 6, "b*": 10, "C*": 12}, "sunlight_absorbed_by_an_opaque_piece_percent": 61, "daylight_through_a_10_nm_film_percent": 42, "width_of_hyperbolic_range_eV": 0.0, "absorption_of_a_small_sphere_in_water_um2_per_um3": {"400 to 700 nm": 16, "700 to 1350 nm": 3.6}, "mean_interband_ε2_from_800_to_2500_nm": 9.2}, "ground_state": {"method": "r²SCAN", "program": "dft", "energy_above_hull_meV_per_atom": 12, "magnetic_order": "none"}, "notes_on_the_results": {"notes": ["In this method it is a semimetal, whose few free carriers depend on how the Fermi level is smeared. Their plasma energy comes out about 0.4 eV (0.5 along b, 0.3 at 54° from c and 0.2 at 24° from a), which is too rough to count as a value, and the plasmon gets none either.", "Up to 8 eV, the mean ε₂ of the transitions between bands has local peaks of 12 at 0.8 eV and 18 at 1.8 eV. It first reaches 1 at 0.44 eV.", "At 633 nm, depending on the polarisation, the reflectance runs from 38 to 48%, a contrast of 10 points.", "Between 0.5 and 5 eV, a small sphere of it in water absorbs with its most prominent peak at 2.36 eV, where its cross-section for each volume is 20 μm² per μm³ and ε is −0.48 + 7.1i for the polarisation that absorbs most. By 5 eV that cross-section has risen further, to 45. The sphere's plasmon needs ε₁ near −3.5 and a small ε₂.", "From 6.02 eV to 7.25 eV, ε₁ is negative for one polarisation and positive for another, and that is the widest of several such stretches. But to count as hyperbolic it has to be larger in size than ε₂ in both, and no such range is 0.05 eV wide. Within that stretch it comes nearest at 6.44 eV, where ε is −1.6 + 5.8i along b and 1.6 + 5.3i at 56° from a."]}, "run_times": {"this_property": ["r²SCAN single point with independent-particle optics (8 atoms, 588 k-points, 294-point k-mesh for the optics, 93 bands, k·p interpolation between the k-points): 70 s on 4 vCPUs (AMD EPYC)."]}}